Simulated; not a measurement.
{"formula": "Ca2LaNi4Al2", "space_group": "C2/m", "property": "optical response and colour of a metal", "method": {"name": "r²SCAN", "program": "dft", "known_error": "In our tests on 21 metals, its reflectance near 633 nm missed the measured one by 4 percentage points in the median, but by 19 to 28 in copper, TiN and AuAl₂, and in an earlier test by 38 in VN."}, "notes": ["The spectrum is that of independent particles, without local fields or spin–orbit coupling. The free electrons' damping isn't calculated, but taken as 0.1 eV. The transitions between bands are smeared by 0.1 eV, and their lifetimes, which would smooth peaks and dips, are left out.", "A reflectance is a flat surface's at normal incidence, and the colour is that of its mirror reflection in daylight. They and ε are means over polarisations. The film is free-standing and has that mean ε, and the sunlight is AM1.5G. The sphere is far smaller than the wavelength, and a value for a range is a mean over photon energy.", "r²SCAN misplaces the f levels of La, so the transitions from or to them are unreliable.", "The lowest plasmon is taken as the first energy at which ε₁ rises through zero with an ε₂ under 2, or under 5 if that zero is sharp. The strongest peak of energy loss can lie far higher. Over 8 eV ε₁ often grazes zero, so the plasmon can be many eV wide, and another zero could have counted. Its energy hasn't been tested against measurement."], "values": {"unscreened_plasma_energy_of_free_electrons_eV": 3.58, "least_unscreened_plasma_energy_over_polarisations_eV": 2.66, "polarisation_of_plasmon_and_onset": "in the direction in which the crystal conducts best", "lowest_plasmon_eV": 11.98, "interband_onset_eV": null, "reflectance_percent": {"450 nm": 55, "550 nm": 55, "633 nm": 57, "650 nm": 58}, "permittivity_at_633_nm": {"ε1": -4.8, "ε2": 15}, "interband_ε2": {"0.5 eV": 81, "0.75 eV": 42, "1 eV": 28, "1.25 eV": 20, "1.5 eV": 19, "2 eV": 14, "3 eV": 9.4, "5 eV": 3.8}, "plasmonic_quality_−ε1/ε2_at_633_nm": 0.33, "colour_CIELAB": {"L*": 79, "a*": 0, "b*": 1, "C*": 1}, "sunlight_absorbed_by_an_opaque_piece_percent": 39, "daylight_through_a_10_nm_film_percent": 30, "width_of_hyperbolic_range_eV": 0.0, "absorption_of_a_small_sphere_in_water_um2_per_um3": {"400 to 700 nm": 21, "700 to 1350 nm": 6.0}, "mean_interband_ε2_from_800_to_2500_nm": 33}, "structure": {"cell": {"a": 10.215, "b": 4.141, "c": 8.234, "beta": 100.09}, "sites": [["Ca", "4i", 0.3738, 0, 0.6117], ["La", "2a", 0, 0, 0], ["Ni", "4i", 0.0874, 0, 0.6448], ["Ni", "4i", 0.2597, 0, 0.9139], ["Al", "4i", 0.3229, 0, 0.2157]], "relaxed_in": "r²SCAN", "starting_structure": "a calculated one from the Open Quantum Materials Database"}, "ground_state": {"method": "r²SCAN", "program": "dft", "energy_above_hull_meV_per_atom": 29, "magnetic_order": "none"}, "notes_on_the_results": {"notes": ["The free electrons' plasma energy is 3.58 eV (4.6 along b, 3.3 at 46° from c and 2.7 at 36° from a). The plasmon is given for light polarised in the direction in which the crystal conducts best. That polarisation's ε₁ first rises through zero at 5.24 eV, but with an ε₂ of 3.4 that is too damped to count as a plasmon. With such a loss a zero counts only if its width is under a fifth of its energy, and this one's width is 4.46 eV. The lowest zero that is sharp, or has little loss, is the plasmon at 11.98 eV.", "For light polarised in the direction in which the crystal conducts best, the ε₂ of the transitions between bands is already over 1 at 0.3 eV, the lowest energy that is looked at, so no onset is given. A clear window, in which it stays under 1 just above the plasmon, is looked for only where the plasmon lies under 5 eV.", "At 633 nm, by axis, ε is −8.5 + 17i at 22° from c, −7.5 + 12i along b and 1.6 + 15i at 12° from a. Depending on the polarisation, the reflectance runs from 47 to 63%, a contrast of 16 points.", "Between 0.5 and 5 eV, a small sphere of it in water absorbs with its most prominent peak at 4.82 eV, where its cross-section for each volume is 108 μm² per μm³ and ε is −2.1 + 3.5i for the polarisation that absorbs most. The sphere's plasmon needs ε₁ near −3.5 and a small ε₂.", "From 1.29 eV to 2.29 eV, ε₁ is negative for one polarisation and positive for another, and that is the widest of several such stretches. But to count as hyperbolic it has to be larger in size than ε₂ in both, and no such range is 0.05 eV wide. Within that stretch it comes nearest at 2.08 eV, where ε is −6.2 + 13i along b and 2.0 + 15i at 11° from a."]}, "run_times": {"this_property": ["r²SCAN single point with independent-particle optics (9 atoms, 432 k-points, 148 bands, k·p interpolation between the k-points): 61 s on 16 vCPUs (AMD EPYC)."]}}